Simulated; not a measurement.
{"material": "an amorphous solid of 59.2% SiO₂, 40.8% CaO by moles", "nominal_atomic_percent": {"Ca": 15.74, "O": 61.42, "Si": 22.84}, "how_its_cells_were_made": "The learned potential PET-MAD-S 1.6 cooled 6 melts of about 101 atoms (starting temperature 3500 to 4100 K) at 78 to 89 K/ps, with its pressure corrected to DFT's, to 45% of their starting temperature, and then to 300 K in a few ps. VASP, in r²SCAN+rVV10 without spin, then relaxed each glass's atoms and volume at 0 K. Springs kept the hot anions from pairing. So fast a quench leaves more disorder than a real glass has, and the composition may really crystallise or unmix.", "cell": "Number 5 of 6. One cell's values scatter about the glass's.", "atoms_in_the_cell": {"Ca": 15, "O": 61, "Si": 23}, "structure": {"method": "A learned potential's quench, last relaxed in r²SCAN+rVV10 by our DFT code.", "cubic_cell_side_angstrom": 11.104, "positions_angstrom": {"Ca": [[1.32, 6.01, 2.79], [3.75, 6.68, 5.69], [4.4, 2.11, 10.38], [0.56, 1.08, 4.12], [7.65, 5.55, 5.46], [6.84, 8.22, 0.59], [0.79, 0.73, 11.08], [7.84, 4.72, 9.7], [3.9, 4.1, 7.93], [9.14, 9.64, 2.5], [6.14, 3.77, 1.99], [10.27, 3.44, 6.45], [8.96, 10.24, 5.91], [9.87, 3.15, 1.58], [2.51, 7.38, 8.81]], "O": [[4.61, 9.9, 1.03], [3.01, 0.3, 10.54], [1.54, 8.59, 2.85], [9.15, 3.33, 8.35], [5.28, 0.63, 2.98], [10.3, 5.33, 2.1], [8.06, 8.73, 4.44], [3.37, 4.4, 5.87], [0.99, 5.56, 10.0], [3.4, 5.86, 10.55], [2.36, 8.96, 0.23], [9.78, 1.72, 3.25], [10.11, 9.07, 7.28], [8.41, 3.4, 4.9], [10.05, 5.75, 6.34], [0.09, 10.04, 1.26], [4.39, 6.33, 7.94], [7.54, 0.76, 4.48], [10.37, 2.24, 10.45], [8.76, 0.25, 0.27], [7.04, 10.07, 1.93], [10.75, 10.03, 4.18], [5.75, 9.89, 4.8], [1.36, 1.89, 1.9], [5.5, 4.18, 10.47], [8.81, 0.62, 8.8], [0.56, 7.36, 0.81], [1.48, 9.63, 8.06], [3.58, 6.51, 3.41], [2.6, 3.46, 9.73], [2.47, 3.7, 3.46], [3.73, 8.87, 7.13], [0.23, 7.82, 9.33], [9.61, 6.18, 10.71], [7.76, 2.41, 10.28], [4.26, 9.2, 9.61], [5.22, 6.09, 1.3], [8.68, 7.53, 1.66], [8.01, 9.26, 10.01], [3.97, 2.82, 1.43], [5.17, 1.22, 5.57], [4.65, 2.1, 8.07], [6.98, 5.65, 7.77], [1.04, 5.14, 4.92], [10.58, 10.23, 9.7], [1.56, 6.77, 6.89], [5.97, 7.31, 5.47], [5.89, 7.88, 2.98], [7.93, 4.94, 0.98], [7.72, 2.23, 1.79], [5.95, 6.68, 10.0], [9.75, 1.27, 5.73], [6.05, 0.82, 0.38], [3.07, 0.28, 6.83], [1.86, 4.37, 1.09], [6.19, 8.29, 8.03], [1.93, 9.51, 5.34], [5.47, 10.79, 7.73], [6.01, 5.26, 3.63], [1.26, 2.65, 5.61], [0.25, 7.47, 4.71]], "Si": [[5.0, 5.64, 10.87], [11.03, 9.21, 8.5], [2.11, 3.88, 5.05], [7.6, 1.41, 0.46], [4.99, 9.32, 8.13], [11.09, 6.74, 10.5], [2.48, 9.9, 6.8], [9.16, 2.13, 9.38], [5.12, 6.42, 2.96], [8.8, 1.89, 4.54], [0.36, 6.33, 5.91], [5.74, 10.9, 1.66], [8.94, 10.52, 9.94], [6.49, 8.44, 4.44], [0.79, 8.93, 4.3], [2.2, 4.68, 10.63], [3.56, 9.97, 10.9], [2.49, 3.04, 1.97], [5.96, 0.35, 4.45], [5.92, 6.7, 8.29], [9.09, 6.03, 1.28], [4.59, 0.9, 7.05], [1.1, 8.85, 1.29]]}}, "density": {"method": "The volume that VASP's r²SCAN+rVV10 gave after the learned potential's quench.", "known_error": "It was 4% from the measured density (root mean square) in 45 oxide glasses and dense films.", "g_per_cm3": 2.7}, "thermal_conductivity": {"method": "Calculated by the harmonic theory of Allen and Feldman, in r²SCAN+rVV10 without spin, by our plane-wave PAW DFT code. That relaxed the cell's atoms again at its volume, to 0.003 eV/Å, and found its force constants by perturbation theory, at 500 eV and Γ. They were interpolated to 4×4×4 wavevectors, with the long-ranged forces of the Born charges. A mode's diffusivity sums its couplings to the others by the heat flux, and we gave that sum's delta function a Gaussian's standard deviation of 1.3 meV, which is four spacings of the lower half of the modes. The modes have Bose–Einstein statistics, and the structure is frozen at every temperature. Anharmonicity, the long free paths of sound waves, any electrons' heat and a film's interfaces are left out.", "known_error": "It usually reads low, and it failed its check on films. For about 55 bulk oxide glasses at room temperature, it gave a median 0.8 of the measured value, and 0.65 to 1.1 for eight in ten. About a quarter of those were measured as diffusivities, which we multiplied by our own heat capacities. For 19 oxide and nitride films the median was 0.8 too, but that range was 0.5 to 1.6, and it predicted the changes between one laboratory's films no better than assuming none. In–Zn and In–Ga–Zn oxides read 0.45 to 0.75, and no oxide of Hf or Zr could be checked. Other temperatures are nearly unchecked, and the cold values can be much lower still, as Si₃N₄'s was at 100 K.", "at_300_k_w_per_m_k": 0.826, "along_x_y_and_z_at_300_k_w_per_m_k": [0.749, 0.831, 0.896], "by_temperature_w_per_m_k": {"100 K": 0.454, "150 K": 0.61, "200 K": 0.709, "250 K": 0.777, "300 K": 0.826, "400 K": 0.891, "500 K": 0.931, "600 K": 0.957}}, "dielectric_response": {"method": "Perturbation theory in r²SCAN+rVV10 by our DFT code, on a shifted 2×2×2 mesh, with the ions' part from the harmonic modes at Γ. One soft mode can dominate that part in a cell.", "known_error": "These weren't themselves checked against measurements. In 356 oxide cells both constants were a median 2% above those of a method in VASP, whose static constant erred by about 25% against measured oxides. That one was 1.6 to 1.8 times too high for five of nine films with much La or Zr, and only 0.4 to 0.6 of the four highest measured constants, those of Nb₂O₅, SrTa₂O₆, LaLuO₃ and a bismuth borate.", "electronic_dielectric_constant": 2.56, "static_dielectric_constant": 7.33, "mean_born_charges_e": {"Ca": 2.34, "O": -1.74, "Si": 3.08}}, "run_times": ["r²SCAN+rVV10 relaxation, perturbation theory with a field and Allen–Feldman sums in our DFT code (99 atoms): 466 s on 16 vCPUs (AMD EPYC)."]}